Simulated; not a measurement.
{"material": "amorphous SiO₂/largely crystalline HfO₂ with an oxide layer of C, at 3.6×10¹⁴ cations/cm²", "family": "thinner and thicker dipole layers between amorphous silica and largely crystalline hafnia", "design": {"dopant": "C", "codopant": null, "share": 50, "cations": 4}, "added_cations_1e14_per_cm2": {"C": 3.63}, "method": "Learned potentials made this structure. NEP89 quenched the two films, and PET-MAD relaxed them, and then, with every mass set to 25 u, melted the middle of the stack at 5000 K, held it at 3200 K for 4.5 ps, cooled it to 1400 K in 9 ps and then to 100 K, and relaxed it. r²SCAN at 500 eV (PAW, Γ point, dipole correction) then relaxed it for up to 12 steps, towards 0.12 eV/Å. Atoms tagged 0 stayed where the potentials put them, and those tagged 2 moved as one body. The undoped stacks' and crystalline oxides' values were calculated beforehand in the DFT code, with the same PAW files. A threshold shift is the vacuum step of a blank, which is the same stack with a layer of HfO₂, less this stack's. In trials with C alone, at eight cations a cell, no chain of bonds joined the silica to the hafnia in 12 of 16 cells. The shift of such a cell is that of two separate faces with the oxide between them, and not of a bonded gate stack. About half of the carbon was free CO₂. The blank's layer has as many cations as this one. What HSE06 adds to the blank is taken from a blank with eight. No cell was tested for whether bonds still join the silica to the hafnia.", "check_against_measurements": "At this dose the method failed its check. With La, Al and Y, mean shifts from the blank were 0.165 V off, where predicting no shift gives 0.166, though the three came out in the measured order. From the stack with no layer, which wasn't the check's zero, they were 0.05 V off. The measured values were interpolated or scaled from other doses, and the other elements and quantities are unchecked at this one. No measured shift was compared for C.", "limits": "There is no silicon channel, gate metal or fixed charge, and the layer was put at the interface by hand. The potentials have no explicit long-range electrostatics. PET-MAD's energies favour large dipoles more than r²SCAN's do, so it probably exaggerates differences between layers. The slab's free faces can set its gap. The melt's height is fixed by an assumed volume for each oxide, which the added thickness mostly repeats.", "note": "This is one small glass. Its step scatters from glass to glass by 0.6 to 1.2 V, depending on the layer, so only the mean of many is a prediction. A state's shares are as the DFT code divides it among the atoms, and another division would give other shares.", "zero_of_the_shifts": "The blank only adds HfO₂ to HfO₂, which should shift nothing, yet its vacuum step lies 0.21 ± 0.05 V from that of the stack with no layer, for an unknown cause. So the zero of these shifts is unsure by about that much, and those from the blank were mostly more negative than the measured ones.", "r2SCAN": {"vacuum_step_hafnia_less_silica_eV": -2.205, "slab_gap_eV": 3.955, "highest_filled_state_shares": {"O": 0.95, "Si": 0.02, "Hf": 0.03, "C": 0.0}, "lowest_empty_state_shares": {"O": 0.4, "Si": 0.0, "Hf": 0.6, "C": 0.0}, "threshold_shift_V": 1.289, "largest_force_left_eV_per_angstrom": 1.076, "dopants": {"C": {"effective_coordination_number": 2.48, "oxygen_bond_angstrom": 1.223, "share_of_its_oxygens_on_Si": 0.1, "share_of_its_oxygens_on_Hf": 0.6}}, "Si_O_Si_bridges": 45, "oxygens_on_one_Si": 6, "O_O_bonds": 0}, "structure_from_the_learned_potentials": {"cell_angstrom": [10.5, 10.5, 28.0], "elements": "O Si O O O O O O Si Si O O O Si O O O Si O O Si O O O Si Si O Si Si Si Si O O O O O O Si Si O Si O Si O O O O O Si Si O O O Si O O O Si O O Si O Si O O Si Si O O O O O Hf O O O Hf O O O O O O O O O Hf O Hf O O O O O O O Hf O O O O O Hf O Hf O O O Hf O Hf Hf Hf O O O Hf O Hf Hf O O O Hf Hf O Hf O Hf O O Hf O O O Hf O Hf Hf Hf O Hf O O C O O O O O O O C C O C", "tags": "110000110001111101010001101100011000100010010101110001001001010101101000212111222211222212122122111221111212222212121111211221222122111112122111111111111111", "positions_angstrom": [[1.579, 4.248, 10.739], [0.741, 1.19, 9.195], [7.84, 9.416, 5.555], [8.157, 5.403, 7.344], [1.144, 0.239, 5.801], [3.814, 4.537, 5.542], [8.245, 6.771, 11.514], [6.792, 0.906, 9.585], [5.002, 1.686, 6.077], [2.759, 5.348, 6.504], [5.724, 2.92, 5.331], [3.183, 1.919, 11.228], [4.503, 10.238, 9.977], [3.194, 0.305, 10.878], [9.521, 4.309, 11.932], [6.086, 1.065, 14.152], [7.448, 3.324, 8.852], [10.471, 3.949, 10.623], [1.737, 1.59, 7.923], [2.933, 9.098, 15.039], [8.158, 5.497, 5.716], [0.932, 2.723, 5.603], [3.029, 6.828, 5.923], [9.6, 4.875, 9.575], [9.91, 9.695, 13.492], [9.995, 9.21, 8.607], [0.907, 9.11, 13.249], [2.679, 3.422, 11.691], [6.322, 9.556, 6.121], [4.019, 7.942, 6.539], [8.679, 4.283, 8.394], [5.292, 5.663, 9.896], [8.791, 9.168, 12.423], [1.177, 5.092, 6.403], [6.14, 9.698, 7.738], [0.122, 8.522, 5.558], [1.837, 3.337, 13.045], [4.744, 5.787, 8.401], [5.435, 4.437, 5.786], [9.903, 0.354, 8.656], [8.223, 5.313, 12.301], [5.652, 0.36, 5.46], [0.051, 3.935, 6.181], [6.779, 4.618, 11.828], [9.838, 3.474, 7.576], [5.33, 3.057, 10.075], [8.956, 8.503, 7.594], [1.738, 0.219, 10.091], [2.352, 9.798, 13.657], [6.229, 2.289, 8.982], [4.578, 7.365, 7.975], [5.369, 8.294, 5.707], [9.338, 4.465, 5.227], [8.368, 8.341, 11.066], [8.583, 6.984, 5.316], [2.973, 9.179, 6.448], [0.052, 2.38, 10.1], [1.333, 9.26, 6.405], [5.412, 1.902, 7.622], [4.038, 4.334, 11.831], [9.041, 8.372, 5.972], [6.983, 8.912, 10.31], [1.845, 1.586, 6.304], [9.627, 8.553, 10.04], [5.596, 4.886, 7.348], [5.411, 4.416, 10.962], [6.062, 9.965, 9.402], [3.397, 1.702, 5.894], [9.922, 0.773, 13.67], [3.217, 5.222, 8.087], [0.969, 8.95, 7.962], [6.674, 5.241, 5.087], [6.4, 7.786, 22.487], [6.91, 0.304, 17.379], [10.357, 6.048, 22.86], [10.322, 7.054, 14.913], [10.363, 7.694, 18.75], [5.238, 4.772, 14.64], [2.298, 9.544, 22.907], [5.103, 9.535, 22.856], [2.617, 4.288, 21.083], [10.398, 4.3, 20.897], [4.02, 7.578, 17.237], [9.078, 2.57, 19.197], [2.299, 6.038, 22.901], [7.873, 0.79, 21.096], [6.399, 0.787, 22.483], [7.545, 9.54, 22.913], [9.571, 5.134, 15.489], [10.404, 0.791, 20.9], [1.74, 2.675, 15.916], [10.349, 2.551, 22.851], [2.623, 0.789, 21.092], [6.714, 8.543, 17.183], [5.154, 7.781, 20.898], [7.876, 7.794, 21.102], [3.003, 9.406, 17.018], [3.595, 4.291, 17.45], [9.81, 3.402, 14.865], [5.146, 4.286, 20.891], [2.293, 2.543, 22.902], [4.097, 0.787, 17.114], [5.234, 0.817, 18.787], [1.55, 8.051, 17.643], [0.805, 2.194, 14.242], [10.406, 7.805, 20.907], [2.186, 0.799, 14.117], [7.87, 4.295, 21.09], [3.737, 6.038, 21.374], [7.54, 2.54, 22.902], [8.988, 6.044, 21.386], [1.149, 4.292, 22.48], [2.644, 2.298, 17.5], [5.152, 0.782, 20.895], [4.078, 9.53, 19.079], [5.102, 6.031, 22.852], [5.387, 7.594, 18.731], [9.649, 9.542, 19.193], [2.501, 6.13, 17.7], [10.388, 4.475, 18.707], [5.098, 2.539, 22.849], [9.47, 1.153, 17.069], [6.096, 9.251, 14.257], [1.155, 7.794, 22.49], [1.15, 0.792, 22.485], [3.919, 6.081, 19.298], [3.739, 9.539, 21.379], [7.545, 6.037, 22.911], [8.983, 2.544, 21.377], [6.285, 5.852, 18.397], [10.355, 9.552, 22.871], [3.734, 2.54, 21.372], [3.974, 2.41, 19.277], [6.332, 2.656, 18.393], [9.458, 9.105, 15.06], [8.1, 2.471, 17.392], [0.746, 5.24, 16.908], [6.395, 4.288, 22.479], [10.493, 0.886, 18.717], [8.992, 9.544, 21.391], [2.624, 7.791, 21.095], [5.13, 4.318, 18.795], [1.101, 2.761, 18.734], [9.199, 6.11, 19.261], [5.99, 4.051, 15.114], [6.732, 3.319, 15.644], [6.656, 9.516, 19.139], [8.819, 4.322, 17.227], [3.21, 9.865, 12.232], [1.682, 0.334, 17.812], [1.244, 6.007, 19.222], [8.284, 5.48, 13.917], [9.762, 7.961, 15.594], [6.091, 10.405, 14.196], [9.426, 7.737, 16.82], [6.861, 9.595, 17.84]]}, "structure_after_r2SCAN": {"cell_angstrom": [10.5, 10.5, 28.0], "elements": "O Si O O O O O O Si Si O O O Si O O O Si O O Si O O O Si Si O Si Si Si Si O O O O O O Si Si O Si O Si O O O O O Si Si O O O Si O O O Si O O Si O Si O O Si Si O O O O O Hf O O O Hf O O O O O O O O O Hf O Hf O O O O O O O Hf O O O O O Hf O Hf O O O Hf O Hf Hf Hf O O O Hf O Hf Hf O O O Hf Hf O Hf O Hf O O Hf O O O Hf O Hf Hf Hf O Hf O O C O O O O O O O C C O C", "tags": "110000110001111101010001101100011000100010010101110001001001010101101000212111222211222212122122111221111212222212121111211221222122111112122111111111111111", "positions_angstrom": [[1.56, 4.323, 10.632], [0.72, 1.206, 9.167], [7.84, 9.416, 5.555], [8.157, 5.403, 7.344], [1.144, 0.239, 5.801], [3.814, 4.537, 5.542], [8.143, 6.671, 11.269], [6.792, 0.905, 9.588], [5.002, 1.686, 6.077], [2.759, 5.348, 6.504], [5.724, 2.92, 5.331], [3.124, 1.956, 11.121], [4.47, 10.285, 9.881], [3.166, 0.351, 10.759], [9.482, 4.278, 11.889], [5.933, -0.103, 13.21], [7.448, 3.324, 8.852], [10.466, 3.97, 10.575], [1.737, 1.59, 7.923], [2.826, 9.051, 14.689], [8.158, 5.497, 5.716], [0.932, 2.723, 5.603], [3.029, 6.828, 5.923], [9.587, 4.908, 9.559], [9.783, 9.654, 13.241], [9.995, 9.21, 8.607], [0.772, 9.122, 12.886], [2.598, 3.439, 11.591], [6.322, 9.556, 6.121], [4.019, 7.942, 6.539], [8.679, 4.283, 8.394], [5.262, 5.66, 9.903], [8.602, 9.013, 12.342], [1.177, 5.092, 6.403], [6.14, 9.698, 7.738], [0.122, 8.522, 5.558], [1.636, 3.306, 12.868], [4.744, 5.787, 8.401], [5.435, 4.437, 5.786], [9.903, 0.354, 8.656], [8.133, 5.276, 12.129], [5.652, 0.36, 5.46], [0.051, 3.935, 6.181], [6.726, 4.504, 11.746], [9.838, 3.474, 7.576], [5.27, 3.041, 10.015], [8.956, 8.503, 7.594], [1.692, 0.217, 10.044], [2.183, 9.799, 13.396], [6.229, 2.284, 8.97], [4.578, 7.365, 7.975], [5.369, 8.294, 5.707], [9.338, 4.465, 5.227], [8.269, 8.264, 10.935], [8.583, 6.984, 5.316], [2.973, 9.179, 6.448], [0.048, 2.397, 10.085], [1.333, 9.26, 6.405], [5.412, 1.902, 7.622], [3.973, 4.311, 11.805], [9.041, 8.372, 5.972], [6.898, 8.871, 10.229], [1.845, 1.586, 6.304], [9.593, 8.547, 10.021], [5.596, 4.886, 7.348], [5.336, 4.379, 10.917], [6.032, 9.985, 9.362], [3.397, 1.702, 5.894], [9.674, 0.73, 13.338], [3.217, 5.222, 8.087], [0.969, 8.95, 7.962], [6.674, 5.241, 5.087], [6.269, 7.796, 21.97], [6.844, 0.32, 16.864], [10.225, 6.058, 22.343], [10.305, 6.983, 14.411], [10.218, 7.675, 18.264], [5.117, 4.542, 14.416], [2.167, 9.554, 22.39], [4.972, 9.545, 22.339], [2.486, 4.299, 20.566], [10.266, 4.31, 20.38], [3.879, 7.579, 16.771], [8.946, 2.548, 18.633], [2.168, 6.048, 22.384], [7.742, 0.8, 20.579], [6.268, 0.797, 21.966], [7.414, 9.55, 22.396], [9.453, 5.121, 15.203], [10.273, 0.801, 20.383], [1.463, 2.755, 15.577], [10.218, 2.561, 22.334], [2.492, 0.799, 20.575], [6.57, 8.567, 16.636], [5.023, 7.791, 20.381], [7.744, 7.804, 20.585], [2.868, 9.43, 16.641], [3.476, 4.298, 16.962], [9.36, 3.204, 14.807], [5.015, 4.296, 20.373], [2.162, 2.553, 22.385], [3.984, 0.822, 16.641], [5.186, 0.876, 18.233], [1.382, 8.053, 17.149], [0.477, 2.174, 13.983], [10.274, 7.815, 20.39], [1.835, 0.75, 13.95], [7.738, 4.305, 20.573], [3.606, 6.048, 20.856], [7.409, 2.55, 22.385], [8.856, 6.054, 20.869], [1.018, 4.302, 21.963], [2.517, 2.322, 17.056], [5.021, 0.792, 20.378], [3.953, 9.558, 18.58], [4.971, 6.041, 22.335], [5.266, 7.613, 18.218], [9.502, 9.533, 18.674], [2.378, 6.128, 17.224], [10.245, 4.445, 18.256], [4.967, 2.549, 22.332], [9.418, 1.096, 16.533], [5.778, 8.076, 13.288], [1.024, 7.804, 21.973], [1.019, 0.803, 21.968], [3.792, 6.086, 18.793], [3.608, 9.549, 20.862], [7.414, 6.047, 22.394], [8.852, 2.554, 20.86], [6.177, 5.89, 17.946], [10.224, 9.562, 22.354], [3.602, 2.55, 20.855], [3.919, 2.441, 18.777], [6.221, 2.728, 17.636], [9.496, 9.037, 14.833], [8.084, 2.483, 16.648], [0.643, 5.173, 16.463], [6.264, 4.298, 21.961], [10.349, 0.896, 18.226], [8.86, 9.554, 20.874], [2.492, 7.802, 20.578], [5.038, 4.33, 18.275], [0.999, 2.759, 18.335], [9.07, 6.111, 18.794], [5.858, 3.68, 14.591], [6.591, 2.803, 14.831], [6.512, 9.521, 18.607], [8.599, 4.431, 16.879], [3.155, 9.915, 12.09], [1.572, 0.365, 17.383], [1.108, 6.015, 18.74], [8.151, 5.522, 13.72], [9.726, 7.807, 15.166], [5.851, 9.235, 13.247], [9.282, 7.379, 16.316], [6.74, 9.609, 17.308]]}, "run_times": ["melt and quench of 2 cells with the learned potential PET-MAD, 64 runs (156 atoms): 2,138 to 4,787 s each on 4 vCPUs (AMD EPYC, Intel Xeon).", "r²SCAN relaxation, 121 runs (156 atoms): 128 to 679 s each on 16 vCPUs (AMD EPYC, Intel Xeon).", "HSE06 single point, 3 runs (156 atoms): 426 to 552 s each on 16 vCPUs (AMD EPYC)."]}